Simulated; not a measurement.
{"formula": "Pb3UO6", "space_group": "Pnma", "property": "Bader charges", "method": {"name": "r²SCAN, with Bader's analysis of the density", "program": "our DFT code", "known_error": "In our tests on over 100 crystals, our DFT code's and VASP's mean charges of an element differed by 0.01 e in the median, and by about 0.3 e at most, in perchlorates, where our DFT code's match a calculation with all the electrons."}, "notes": ["Sites are numbered by element in the order of the structure's list, and are given only where an element's atoms differ by 0.05 e or more.", "A Bader charge is not an oxidation state: in a salt it's usually smaller, and in an alloy it also counts how the atoms share the space.", "Our own script averages the atoms' charges, and gives any maximum of the density on a bond between two like atoms of a non-metal or metalloid to those atoms.", "The values leave out spin–orbit coupling.", "The remaining notes are on the crystal's structure and ground state.", "Where empty 5f levels set the gap, that in r²SCAN can be far narrower than a hybrid functional's, and we haven't tested it against measurement.", "With spin–orbit coupling a gap in r²SCAN is usually too narrow, so it needn't be nearer the real one than the gap without."], "caution": "The crystal's structure or ground state is in some doubt; see the notes after the results.", "values": {"mean_charges_e": {"Pb": 1.36, "U": 2.98, "O": -1.18}, "charges_of_unlike_sites_e": {"Pb1": 1.36, "Pb2": 1.4, "Pb3": 1.37, "Pb4": 1.38, "Pb5": 1.34, "O1": -1.21, "O2": -1.2, "O3": -1.22, "O4": -1.18, "O5": -1.14, "O6": -1.18, "O7": -1.17, "O8": -1.16}, "mean_basin_volumes_Å3": {"Pb": 24.6, "U": 14.3, "O": 14.7}}, "structure": {"cell": {"a": 13.762, "b": 8.231, "c": 12.447}, "sites": [["Pb", "4c", 0.0028, 0.25, 0.0145], ["Pb", "4c", 0.0341, 0.25, 0.5259], ["Pb", "4c", 0.1794, 0.25, 0.7624], ["Pb", "4c", 0.3515, 0.25, 0.2314], ["Pb", "8d", 0.2315, 0.5304, 0.0059], ["U", "8d", 0.0869, 0.5022, 0.2598], ["O", "4c", 0.0391, 0.25, 0.2258], ["O", "4c", 0.2007, 0.25, 0.5851], ["O", "4c", 0.3466, 0.25, 0.415], ["O", "4c", 0.3691, 0.25, 0.7913], ["O", "8d", 0.0519, 0.0582, 0.7059], ["O", "8d", 0.0685, 0.5515, 0.0986], ["O", "8d", 0.1101, 0.0543, 0.4186], ["O", "8d", 0.2295, 0.0385, 0.2258]], "relaxed_in": "r²SCAN", "starting_structure": "a measured one from the Crystallography Open Database"}, "ground_state": {"method": "r²SCAN", "program": "our DFT code", "energy_above_hull_meV_per_atom": 0, "magnetic_order": "none"}, "notes_on_the_results": {"notes": ["The remaining notes are on the crystal's structure and ground state.", "The ground state's band edges weren't searched for again with spin–orbit coupling, so its gap with that may be too wide."]}, "run_times": {"this_property": ["Our DFT code, r²SCAN single point with Bader charges (80 atoms, 45 k-points): 89 s on 16 vCPUs (AMD EPYC)."]}}